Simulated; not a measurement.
{"material": "amorphous SiO₂/largely crystalline HfO₂ with an oxide layer of 50% Ca and 50% La, at 3.6×10¹⁴ cations/cm²", "family": "thinner and thicker dipole layers between amorphous silica and largely crystalline hafnia", "design": {"dopant": "Ca", "codopant": "La", "share": 50, "cations": 4}, "added_cations_1e14_per_cm2": {"Ca": 1.81, "La": 1.81}, "method": "Learned potentials made this structure. NEP89 quenched the two films, and PET-MAD relaxed them, and then, with every mass set to 25 u, melted the middle of the stack at 5000 K, held it at 3200 K for 4.5 ps, cooled it to 1400 K in 9 ps and then to 100 K, and relaxed it. r²SCAN at 500 eV (PAW, Γ point, dipole correction) then relaxed it for up to 12 steps, towards 0.12 eV/Å. Atoms tagged 0 stayed where the potentials put them, and those tagged 2 moved as one body. The undoped stacks' and crystalline oxides' values were calculated beforehand in the DFT code, with the same PAW files. A threshold shift is the vacuum step of a blank, which is the same stack with a layer of HfO₂, less this stack's. The blank's layer has as many cations as this one. What HSE06 adds to the blank is taken from a blank with eight. No cell was tested for whether bonds still join the silica to the hafnia.", "check_against_measurements": "At this dose the method failed its check. With La, Al and Y, mean shifts from the blank were 0.165 V off, where predicting no shift gives 0.166, though the three came out in the measured order. From the stack with no layer, which wasn't the check's zero, they were 0.05 V off. The measured values were interpolated or scaled from other doses, and the other elements and quantities are unchecked at this one. No measured shift was compared for Ca. Measured with La alone, in other stacks: −55 mV for each 10¹⁴/cm² (Suarez-Segovia et al., IEEE Electron Device Letters), and −0.35 V from a cap of unknown dose (Sato et al., VLSI Symposium 2008).", "limits": "There is no silicon channel, gate metal or fixed charge, and the layer was put at the interface by hand. The potentials have no explicit long-range electrostatics. PET-MAD's energies favour large dipoles more than r²SCAN's do, so it probably exaggerates differences between layers. The slab's free faces can set its gap. The melt's height is fixed by an assumed volume for each oxide, which the added thickness mostly repeats.", "note": "This is one small glass. Its step scatters from glass to glass by 0.6 to 1.2 V, depending on the layer, so only the mean of many is a prediction. A state's shares are as the DFT code divides it among the atoms, and another division would give other shares.", "zero_of_the_shifts": "The blank only adds HfO₂ to HfO₂, which should shift nothing, yet its vacuum step lies 0.21 ± 0.05 V from that of the stack with no layer, for an unknown cause. So the zero of these shifts is unsure by about that much, and those from the blank were mostly more negative than the measured ones.", "threshold_shift_of_all_cells_V": {"mean": -0.35, "standard_error": 0.078, "cells": 127, "mean_from_the_stack_with_no_layer": -0.136}, "r2SCAN": {"vacuum_step_hafnia_less_silica_eV": -0.37, "slab_gap_eV": 4.312, "highest_filled_state_shares": {"Si": 0.0, "O": 0.94, "Hf": 0.06, "Ca": 0.0, "La": 0.0}, "lowest_empty_state_shares": {"Si": 0.0, "O": 0.4, "Hf": 0.59, "Ca": 0.0, "La": 0.0}, "threshold_shift_V": -0.792, "largest_force_left_eV_per_angstrom": 0.061, "dopants": {"Ca": {"effective_coordination_number": 3.93, "oxygen_bond_angstrom": 2.312, "share_of_its_oxygens_on_Si": 0.56, "share_of_its_oxygens_on_Hf": 0.44}, "La": {"effective_coordination_number": 4.97, "oxygen_bond_angstrom": 2.379, "share_of_its_oxygens_on_Si": 0.5, "share_of_its_oxygens_on_Hf": 0.6}}, "Si_O_Si_bridges": 44, "oxygens_on_one_Si": 8, "O_O_bonds": 0}, "structure_from_the_learned_potentials": {"cell_angstrom": [10.5, 10.5, 28.0], "elements": "Si Si O O Si O O Si O Si Si Si O O O O Si Si O O O O Si O O O O O Si O Si O O O O O Si O Si O Si O O O O O O O O O Si O Si Si Si Si O Si O O O O O Si Si O O O O O O Si O Hf O Hf O O O O O O O O O Hf O Hf Hf O O O O O O Hf Hf O Hf Hf O O O O O O Hf Hf O Hf Hf Hf O O Hf O Hf O O Hf O Hf O O Hf Hf O Hf O O O O O O Hf O O O O Hf O Hf O O Ca O O O La O O La Ca", "tags": "011000010001101000101101010110100101011010111000000101110001111011010101222121111121211212211212111121122221112122212222222212112221112211221111111111111", "positions_angstrom": [[4.136, 7.156, 6.484], [8.134, 0.553, 11.923], [4.708, 3.13, 11.217], [8.192, 3.64, 8.802], [0.783, 10.255, 6.136], [3.46, 0.611, 9.168], [5.888, 6.121, 8.702], [3.799, 6.697, 11.693], [10.328, 5.417, 8.081], [1.398, 2.364, 6.629], [1.23, 7.497, 6.055], [5.524, 5.684, 14.059], [8.692, 9.713, 11.163], [1.045, 3.868, 6.205], [2.48, 2.913, 10.032], [9.166, 0.664, 9.001], [3.33, 0.616, 7.56], [4.938, 7.411, 9.099], [6.487, 5.194, 12.823], [4.761, 0.127, 7.021], [9.838, 1.994, 16.86], [4.461, 9.711, 13.738], [5.347, 4.935, 7.68], [3.154, 1.075, 11.809], [4.253, 4.158, 8.59], [8.099, 7.605, 16.772], [7.31, 9.97, 7.237], [10.419, 7.914, 11.934], [9.124, 8.154, 10.989], [4.71, 5.647, 6.365], [8.494, 3.186, 10.352], [0.608, 2.029, 8.01], [0.932, 1.259, 5.5], [1.071, 0.687, 10.261], [3.703, 7.352, 8.043], [3.47, 5.325, 10.884], [5.804, 9.42, 7.305], [2.846, 3.136, 13.277], [7.998, 5.699, 12.377], [8.168, 1.87, 6.855], [10.481, 1.516, 9.391], [9.794, 10.191, 6.732], [5.195, 1.804, 13.423], [7.666, 1.88, 10.957], [2.485, 7.597, 11.926], [0.265, 6.257, 5.612], [1.03, 7.616, 7.684], [5.348, 8.243, 6.237], [2.071, 10.156, 7.154], [5.714, 8.797, 8.809], [7.937, 3.423, 7.229], [10.054, 2.736, 10.359], [8.584, 0.428, 7.479], [2.577, 1.296, 10.317], [3.756, 3.93, 10.133], [1.07, 6.779, 11.754], [6.418, 3.913, 7.052], [10.377, 4.962, 6.518], [2.784, 7.264, 5.627], [4.776, 7.483, 10.7], [1.072, 5.576, 12.777], [8.38, 4.4, 11.428], [6.808, 0.033, 12.673], [0.256, 6.779, 8.849], [3.986, 2.35, 12.494], [7.999, 7.073, 11.518], [2.973, 2.084, 6.931], [9.531, 7.734, 9.447], [0.846, 8.879, 5.285], [8.764, 5.751, 13.782], [8.918, 4.305, 6.274], [5.651, 0.21, 13.813], [3.551, 0.277, 22.651], [10.171, 7.274, 21.188], [6.037, 2.025, 20.888], [5.769, 3.902, 16.814], [6.035, 5.524, 20.895], [4.826, 7.229, 19.031], [2.416, 10.49, 18.139], [0.821, 3.546, 15.196], [4.922, 4.395, 14.817], [6.373, 0.411, 15.257], [0.786, 9.023, 20.895], [1.75, 2.373, 17.77], [0.783, 5.525, 20.901], [0.686, 7.145, 17.318], [7.415, 3.904, 15.56], [2.258, 2.025, 22.28], [0.687, 0.457, 17.184], [8.799, 3.773, 22.656], [8.76, 2.03, 20.692], [1.771, 5.174, 17.636], [6.667, 8.94, 18.275], [3.513, 2.032, 20.696], [4.291, 6.406, 13.232], [10.17, 3.774, 21.185], [3.515, 1.925, 18.5], [9.984, 7.404, 19.021], [0.367, 3.761, 17.196], [6.134, 0.362, 17.236], [6.036, 9.024, 20.892], [9.994, 0.299, 19.06], [8.077, 0.244, 17.558], [3.511, 9.022, 20.699], [3.549, 3.774, 22.654], [8.757, 5.524, 20.699], [2.257, 5.523, 22.284], [3.678, 9.019, 18.596], [4.61, 8.961, 16.8], [8.747, 8.931, 18.399], [2.257, 9.023, 22.283], [8.68, 1.965, 18.57], [8.8, 0.277, 22.646], [8.798, 7.274, 22.658], [7.506, 9.023, 22.28], [10.004, 5.578, 16.589], [10.174, 0.275, 21.179], [6.358, 3.773, 22.706], [3.508, 5.524, 20.698], [7.508, 2.025, 22.276], [3.548, 7.274, 22.653], [4.924, 0.275, 21.181], [6.36, 0.276, 22.706], [1.108, 3.773, 22.712], [3.43, 5.681, 18.593], [7.506, 5.523, 22.283], [1.396, 0.375, 15.317], [8.22, 5.788, 15.768], [1.111, 0.275, 22.706], [1.108, 7.276, 22.715], [6.358, 7.275, 22.708], [6.929, 5.451, 17.487], [4.82, 0.32, 19.013], [4.486, 5.702, 16.941], [4.92, 3.774, 21.18], [8.76, 9.02, 20.698], [4.39, 3.806, 18.885], [2.327, 7.531, 18.472], [0.786, 2.026, 20.892], [4.921, 7.272, 21.182], [6.289, 6.698, 15.067], [6.047, 7.314, 17.208], [4.63, 1.997, 16.868], [9.863, 3.603, 18.959], [2.904, 9.116, 15.062], [1.055, 6.33, 10.166], [9.093, 1.308, 12.99], [10.442, 9.068, 17.064], [0.824, 1.875, 13.728], [6.843, 2.406, 17.92], [1.767, 7.261, 15.626], [2.33, 5.199, 14.662], [7.277, 2.882, 13.62]]}, "structure_after_r2SCAN": {"cell_angstrom": [10.5, 10.5, 28.0], "elements": "Si Si O O Si O O Si O Si Si Si O O O O Si Si O O O O Si O O O O O Si O Si O O O O O Si O Si O Si O O O O O O O O O Si O Si Si Si Si O Si O O O O O Si Si O O O O O O Si O Hf O Hf O O O O O O O O O Hf O Hf Hf O O O O O O Hf Hf O Hf Hf O O O O O O Hf Hf O Hf Hf Hf O O Hf O Hf O O Hf O Hf O O Hf Hf O Hf O O O O O O Hf O O O O Hf O Hf O O Ca O O O La O O La Ca", "tags": "011000010001101000101101010110100101011010111000000101110001111011010101222121111121211212211212111121122221112122212222222212112221112211221111111111111", "positions_angstrom": [[4.136, 7.156, 6.484], [8.018, 0.492, 11.78], [4.664, 3.125, 11.191], [8.192, 3.64, 8.802], [0.783, 10.255, 6.136], [3.46, 0.611, 9.168], [5.888, 6.121, 8.702], [3.688, 6.706, 11.645], [10.328, 5.417, 8.081], [1.398, 2.364, 6.629], [1.23, 7.497, 6.055], [5.42, 5.604, 13.876], [8.625, 9.672, 11.038], [1.045, 3.868, 6.205], [2.446, 2.905, 9.99], [9.166, 0.664, 9.001], [3.33, 0.616, 7.56], [4.938, 7.411, 9.099], [6.35, 5.211, 12.592], [4.761, 0.127, 7.021], [9.673, 1.865, 16.584], [4.357, 9.581, 13.472], [5.347, 4.935, 7.68], [3.102, 1.057, 11.776], [4.253, 4.158, 8.59], [7.94, 7.492, 16.578], [7.31, 9.97, 7.237], [10.312, 7.888, 11.901], [9.058, 8.122, 10.904], [4.71, 5.647, 6.365], [8.46, 3.142, 10.325], [0.608, 2.029, 8.01], [0.932, 1.259, 5.5], [1.056, 0.665, 10.236], [3.703, 7.352, 8.043], [3.395, 5.334, 10.822], [5.804, 9.42, 7.305], [2.777, 3.118, 13.191], [7.885, 5.679, 12.244], [8.168, 1.87, 6.855], [10.475, 1.512, 9.385], [9.794, 10.191, 6.732], [5.128, 1.703, 13.336], [7.584, 1.84, 10.832], [2.389, 7.626, 11.895], [0.265, 6.257, 5.612], [1.03, 7.616, 7.684], [5.348, 8.243, 6.237], [2.071, 10.156, 7.154], [5.714, 8.797, 8.809], [7.937, 3.423, 7.229], [10.027, 2.701, 10.379], [8.584, 0.428, 7.479], [2.554, 1.294, 10.289], [3.715, 3.931, 10.116], [0.988, 6.775, 11.753], [6.418, 3.913, 7.052], [10.377, 4.962, 6.518], [2.784, 7.264, 5.627], [4.704, 7.487, 10.685], [1.008, 5.557, 12.738], [8.326, 4.342, 11.391], [6.67, -0.064, 12.436], [0.256, 6.779, 8.849], [3.935, 2.332, 12.455], [7.921, 7.033, 11.359], [2.973, 2.084, 6.931], [9.515, 7.729, 9.378], [0.846, 8.879, 5.285], [8.624, 5.728, 13.651], [8.918, 4.305, 6.274], [5.544, 0.074, 13.607], [3.364, 0.152, 22.363], [9.984, 7.149, 20.899], [5.85, 1.9, 20.599], [5.634, 3.77, 16.614], [5.848, 5.399, 20.606], [4.65, 7.109, 18.743], [2.24, 10.365, 17.838], [0.666, 3.444, 14.962], [4.921, 4.244, 14.578], [6.278, 0.204, 15.04], [0.599, 8.898, 20.607], [1.577, 2.249, 17.519], [0.597, 5.4, 20.612], [0.52, 7.05, 17.075], [7.353, 3.777, 15.426], [2.071, 1.9, 21.991], [0.515, 0.333, 16.89], [8.613, 3.648, 22.368], [8.574, 1.905, 20.404], [1.649, 5.03, 17.296], [6.492, 8.848, 18.03], [3.326, 1.907, 20.407], [4.142, 6.356, 13.175], [9.984, 3.65, 20.896], [3.346, 1.793, 18.214], [9.815, 7.296, 18.752], [0.201, 3.628, 16.943], [5.97, 0.229, 17.001], [5.849, 8.899, 20.604], [9.831, 0.182, 18.776], [7.916, 0.126, 17.283], [3.325, 8.898, 20.41], [3.362, 3.649, 22.366], [8.571, 5.399, 20.411], [2.07, 5.398, 21.996], [3.47, 8.89, 18.319], [4.429, 8.829, 16.535], [8.579, 8.828, 18.147], [2.07, 8.898, 21.994], [8.52, 1.833, 18.298], [8.613, 0.152, 22.358], [8.611, 7.15, 22.369], [7.319, 8.898, 21.992], [9.862, 5.468, 16.39], [9.987, 0.15, 20.891], [6.172, 3.648, 22.417], [3.322, 5.399, 20.409], [7.321, 1.9, 21.988], [3.361, 7.149, 22.364], [4.737, 0.15, 20.893], [6.174, 0.152, 22.417], [0.922, 3.648, 22.423], [3.268, 5.555, 18.31], [7.319, 5.398, 21.994], [1.256, 0.261, 15.037], [8.076, 5.685, 15.623], [0.924, 0.151, 22.417], [0.921, 7.152, 22.427], [6.171, 7.15, 22.42], [6.719, 5.355, 17.286], [4.628, 0.182, 18.734], [4.284, 5.588, 16.628], [4.733, 3.649, 20.892], [8.573, 8.896, 20.409], [4.24, 3.681, 18.583], [2.147, 7.377, 18.249], [0.599, 1.901, 20.604], [4.734, 7.147, 20.893], [6.176, 6.613, 14.877], [5.87, 7.23, 16.963], [4.459, 1.861, 16.582], [9.677, 3.481, 18.681], [2.752, 8.997, 14.748], [1.021, 6.33, 10.166], [8.948, 1.24, 12.869], [10.264, 8.953, 16.794], [0.721, 1.806, 13.485], [6.66, 2.259, 17.688], [1.63, 7.196, 15.416], [2.28, 5.093, 14.63], [7.182, 2.804, 13.494]]}, "run_times": ["melt and quench of 2 cells with the learned potential PET-MAD, 64 runs (153 atoms): 2,078 to 5,791 s each on 4 vCPUs (AMD EPYC, Intel Xeon).", "r²SCAN relaxation, 127 runs (153 atoms): 92 to 796 s each on 16 vCPUs (AMD EPYC, Intel Xeon).", "HSE06 single point, 4 runs (153 atoms): 467 to 1,190 s each on 16 vCPUs (AMD EPYC, Intel Xeon)."]}